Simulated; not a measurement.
{"formula": "HfPdCu", "space_group": "I4mm", "property": "relaxed structure and formation energy", "method": {"name": "r²SCAN", "program": "dft", "known_error": "On alloys and other crystals with few anions or none in our tests, it missed measured formation enthalpies by 0.05 eV per atom and volumes by 1.5% on average. Its competing phases and elements may have used any of our builds. Put on one zero, their energies agreed within 0.13 meV per atom in nine of ten, but about one magnetic run in fifty ended in another state."}, "notes": ["A learned potential took the relaxation's first steps, and DFT finished it. No distortion of lower symmetry was looked for, except any that an order of spins or orbitals brings, so the crystal may be unstable against one.", "The values with spin–orbit coupling rest on a further run, with no atom moved. All the others leave it out.", "The hull is built from a list of measured and predicted phases of these elements, in the same method. Most of those were relaxed by a learned potential and then loosely by DFT, which in a few left the potential's cell as it was.", "In our tests the cohesive energies of 22 transition metals missed by 0.4 eV per atom on average, and a compound carries its elements' errors in proportion.", "The states at the Fermi level are averaged over about 0.1 eV.", "The formation energy is relative to hcp Hf, fcc Pd (ferromagnetic in r²SCAN, unlike the real metal; the moments lower that metal by about 10 meV per Pd atom) and fcc Cu.", "Our list of phases has no other structure of this formula, so none was compared."], "structure": {"cell": {"a": 3.378, "c": 8.362}, "sites": [["Hf", "2a", 0, 0, 0], ["Pd", "2a", 0, 0, 0.3327], ["Cu", "2a", 0, 0, 0.6668]], "relaxed_in": "r²SCAN", "before_relaxation": {"source": "a calculated one from the Alexandria database", "space_group": "I4mm", "cell": {"a": 3.41, "c": 8.407}, "sites": [["Hf", "2a", 0, 0, 0], ["Pd", "2a", 0, 0, 0.3344], ["Cu", "2a", 0, 0, 0.6667]]}}, "values": {"formation_energy_eV_per_atom": -0.541, "energy_above_hull_meV_per_atom": 0, "cohesive_energy_eV_per_atom": 5.33, "band_gap_eV": 0.0, "states_at_fermi_level_per_eV_per_atom": 0.36, "unenhanced_sommerfeld_coefficient_mJ_per_K2_per_mol_of_atoms": 0.85, "density_g_per_cm3": 12.13, "volume_Å3_per_atom": 15.9, "magnetic_order": "none", "formation_energy_with_spin_orbit_eV_per_atom": -0.544, "band_gap_with_spin_orbit_eV": 0.0, "states_at_fermi_level_with_spin_orbit_per_eV_per_atom": 0.36, "dimensions_of_bonding": 3, "is_polar": true, "nearest_neighbours_Å": {"Pd–Cu": 2.76, "Hf–Cu": 2.77}, "neighbours": {"Hf": "5 Cu (4 at 2.77 and 1 at 2.79 Å), 5 Pd (4 at 2.77 and 1 at 2.78 Å) and 4 Hf at 3.38 Å", "Pd": "5 Cu (4 at 2.76 and 1 at 2.79 Å) and 5 Hf (4 at 2.77 and 1 at 2.78 Å)", "Cu": "5 Pd (4 at 2.76 and 1 at 2.79 Å) and 5 Hf (4 at 2.77 and 1 at 2.79 Å)"}, "shortest_distances_of_other_pairs_Å": {"Pd–Pd": 3.38, "Cu–Cu": 3.38}, "lowest_mixture_of_other_formulas": [{"formula": "Hf2Pd3Cu", "space_group": "P4mm", "share_of_atoms": 0.667, "formation_energy_eV_per_atom": -0.7, "structure_is_from": "OQMD"}, {"formula": "Hf7Cu10", "space_group": "Cmce", "share_of_atoms": 0.195, "formation_energy_eV_per_atom": -0.19, "structure_is_from": "the Materials Project"}, {"formula": "Hf2Cu7", "space_group": "C2/m", "share_of_atoms": 0.138, "formation_energy_eV_per_atom": -0.168, "structure_is_by_analogy": true}], "energy_above_that_mixture_meV_per_atom": -14}, "notes_on_the_results": {"notes": ["The relaxed crystal is itself among the listed phases, one from Alexandria.", "No lower state came from starting with parallel spins."]}, "run_times": {"relaxation_and_ground_state": ["The learned potential PET-MAD, first guess at the structure, which DFT may not use (3 atoms): 11 s on 4 vCPUs (Intel Xeon).", "r²SCAN single point, 4 runs (3 atoms): from 6 s (200 k-points, spin-polarised) to 10 s (864 k-points, light settings) on 4 vCPUs (Intel Xeon), summing to 32 s.", "r²SCAN relaxation, 2 runs (3 atoms): 8 s (864 k-points, 5 steps) and 29 s (4,608 k-points, 6 steps) on 4 vCPUs.", "r²SCAN single point with band energies (3 atoms, 864 k-points, bands at 387 k-points): 11 s on 4 vCPUs (AMD EPYC 9R45).", "r²SCAN single point with density of states (3 atoms, 3,087 k-points): 22 s on 4 vCPUs (Intel Xeon Platinum 8259CL).", "r²SCAN+SOC single point with density of states (3 atoms, 3,087 k-points): 35 s on 4 vCPUs (Intel Xeon 6975P-C).", "Together these used 9.9 vCPU-minutes."]}}